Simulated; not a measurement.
{"formula": "TlPbI3", "space_group": "Cmcm", "property": "the gap, split-off energies, and Rashba and valley splittings of an insulator", "method": {"name": "a study of the band edges with spin–orbit coupling, starting from the crystal as relaxed in r²SCAN+rVV10", "program": "dft", "settings": {"functional": "r2SCAN"}, "run_in": "r²SCAN with spin–orbit coupling", "as_run": ["The DFT code calculated the crystal again in r²SCAN with spin–orbit coupling, self-consistently and with no atom moved."], "in_general": "The DFT code finds the band edges self-consistently with spin–orbit coupling, on the ground state's structure. A Rashba or other linear coefficient is half the slope at which the spins' branches part, from where time reversal joins them. In r²SCAN, split-off energies lie typically 5% under the measurements in Carrier and Wei (arXiv:cond-mat/0403409). One giant Rashba splitting matches Sakano's photoemission (arXiv:1205.3005). The gaps are too narrow. The DFT code gives the levels and spins. Our own scripts take their differences and slopes, and take the crystal field out of a split-off energy by Hopfield's model."}, "notes": ["The DFT code calculated the crystal again in r²SCAN with spin–orbit coupling, self-consistently and with no atom moved.", "The crystal has an inversion, which with time reversal keeps every level twofold, so no band's spins are split."], "structure": {"cell": {"a": 4.617, "b": 14.915, "c": 11.796}, "sites": [["Tl", "4c", 0, 0.2473, 0.25], ["Pb", "4a", 0, 0, 0], ["I", "4c", 0, 0.919, 0.25], ["I", "8f", 0, 0.356, 0.5583]], "relaxed_in": "r²SCAN+rVV10", "starting_structure": "a measured one from the Crystallography Open Database"}, "values": {"band_gap_with_spin–orbit_coupling_in_r²SCAN_in_eV": 1.67, "split-off_energy_of_the_valence_edge_in_r²SCAN_in_eV": null, "spin_splitting_at_the_valence_edge_in_r²SCAN_in_meV": 0, "linear_coefficient_of_the_valence_edge's_spin_splitting_in_r²SCAN_in_eV_Å": 0, "share_of_Rashba's_pattern_in_the_valence_edge's_spins_in_r²SCAN_in_%": 0, "share_of_the_valence_edge's_spins_on_one_axis_in_r²SCAN_in_%": null, "overall_share_of_the_valence_edge's_spins_on_one_axis_in_r²SCAN_in_%": null, "split-off_energy_of_the_conduction_edge_in_r²SCAN_in_eV": null, "spin_splitting_at_the_conduction_edge_in_r²SCAN_in_meV": 0, "linear_coefficient_of_the_conduction_edge's_spin_splitting_in_r²SCAN_in_eV_Å": 0, "share_of_Rashba's_pattern_in_the_conduction_edge's_spins_in_r²SCAN_in_%": 0, "share_of_the_conduction_edge's_spins_on_one_axis_in_r²SCAN_in_%": null, "overall_share_of_the_conduction_edge's_spins_on_one_axis_in_r²SCAN_in_%": null, "valley_splitting_of_the_valence_edge_in_r²SCAN_in_meV": 0}, "notes_on_the_results": {"notes": ["Band gap with the coupling: 1.67 eV, direct, at the zone-boundary point k = (0, 1, 0), against 2.48 eV without it. Here k is in the reciprocal axes of the conventional cell.", "Without the coupling, the conduction edge at the zone-boundary point k = (0, 1, 0) has three levels within 903 meV. With it, the second pair of levels there lies 666 meV higher than the first, and the third 1.37 eV higher. The closest fit to one threefold level has a split-off energy of 809 meV. That doesn't count as a value, since levels so far apart may be unrelated, and fit by chance.", "Without the coupling, the valence edge isn't a threefold level that lies clear of the other bands, so it gets no split-off energy."]}, "run_times": {"this_calculation": ["r²SCAN single point, 2 runs (10 atoms): 16 s (24 k-points) and 33 s (96 k-points) on 4 vCPUs (AMD EPYC).", "r²SCAN single point with band energies, 2 runs (10 atoms, 24 k-points): 17 s (bands at 4 k-points) and 40 s (bands at 49 k-points) on 4 vCPUs (AMD EPYC).", "r²SCAN+SOC single point with band energies (10 atoms, 24 k-points, with a search for the band edges over many further k-points): 12 s on 16 vCPUs (AMD EPYC).", "Together these used 10 vCPU-minutes."]}}